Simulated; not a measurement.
{"material": "amorphous Al₃₂Hf₃₁Si₂₆Sc₁₁ oxide", "nominal_atomic_percent": {"Al": 11.49, "Hf": 11.13, "O": 64.09, "Sc": 3.95, "Si": 9.34}, "how_its_cells_were_made": "The learned potential PET-MAD-S 1.6 cooled 6 melts of about 101 atoms (starting temperature 4000 to 4400 K) at 89 to 98 K/ps, with its pressure corrected to DFT's, to 45% of their starting temperature, and then to 300 K in a few ps. VASP, in r²SCAN+rVV10 without spin, then relaxed each glass's atoms and volume at 0 K. Springs kept the hot anions from pairing. So fast a quench leaves more disorder than a real glass has, and the composition may really crystallise or unmix.", "cell": "Number 4 of 6. One cell's values scatter about the glass's.", "atoms_in_the_cell": {"Al": 10, "Hf": 11, "O": 63, "Sc": 4, "Si": 10}, "structure": {"method": "A learned potential's quench, last relaxed in r²SCAN+rVV10 by our DFT code.", "cubic_cell_side_angstrom": 10.635, "positions_angstrom": {"Al": [[3.87, 9.92, 4.22], [0.68, 2.23, 8.85], [6.72, 7.38, 0.42], [7.41, 4.98, 9.37], [6.25, 5.6, 6.37], [9.28, 1.97, 6.19], [5.18, 4.29, 2.49], [5.51, 2.37, 10.3], [1.97, 9.16, 6.92], [7.7, 4.08, 4.47]], "Hf": [[4.98, 10.4, 1.16], [4.51, 2.63, 5.02], [2.01, 4.83, 9.82], [10.2, 2.42, 2.89], [8.33, 7.18, 3.65], [10.45, 6.65, 7.04], [1.83, 0.25, 1.11], [1.52, 1.39, 5.66], [0.65, 7.33, 1.18], [0.25, 5.54, 4.07], [6.62, 2.88, 7.57]], "O": [[10.59, 3.58, 9.68], [10.49, 2.3, 4.86], [0.07, 2.03, 7.24], [0.51, 8.31, 6.56], [9.16, 9.2, 3.52], [1.21, 5.75, 8.25], [4.57, 7.91, 9.53], [2.81, 8.82, 5.33], [8.42, 1.46, 3.34], [0.79, 10.52, 4.42], [9.5, 6.64, 5.2], [5.41, 9.89, 5.2], [1.29, 0.96, 9.95], [9.24, 3.17, 1.24], [5.69, 3.35, 1.14], [4.27, 10.34, 7.72], [3.44, 6.2, 5.56], [7.73, 8.49, 10.28], [3.05, 9.53, 0.1], [8.67, 5.35, 10.45], [8.71, 0.21, 5.91], [6.07, 0.42, 2.78], [6.92, 3.32, 9.55], [2.91, 4.15, 0.9], [7.09, 5.74, 4.82], [6.69, 8.34, 3.74], [3.4, 0.93, 4.82], [10.46, 0.5, 2.04], [1.8, 6.84, 3.58], [1.0, 9.09, 2.17], [9.95, 6.75, 2.55], [6.45, 0.96, 0.32], [6.26, 3.38, 3.65], [9.21, 9.79, 8.5], [9.21, 4.3, 3.63], [3.47, 10.43, 2.5], [0.46, 5.3, 0.65], [2.26, 3.1, 8.67], [1.73, 2.01, 2.11], [5.47, 8.35, 1.34], [3.92, 1.26, 0.18], [3.79, 5.42, 8.75], [5.55, 6.85, 7.31], [7.14, 6.7, 2.0], [9.04, 7.17, 8.35], [3.74, 3.45, 3.22], [6.16, 6.12, 9.88], [1.89, 0.26, 7.21], [4.2, 8.09, 3.59], [0.86, 5.16, 5.88], [6.8, 9.89, 7.42], [2.35, 6.96, 0.04], [7.34, 4.89, 7.62], [7.98, 3.09, 5.87], [8.16, 1.53, 7.89], [4.92, 5.96, 2.73], [2.76, 3.08, 5.87], [5.3, 4.07, 6.27], [2.29, 8.4, 8.42], [10.33, 8.25, 10.42], [4.93, 2.23, 8.62], [5.76, 1.45, 6.24], [1.13, 4.07, 3.01]], "Sc": [[7.11, 2.01, 1.93], [2.63, 4.88, 6.84], [3.27, 1.09, 8.81], [7.42, 10.37, 4.14]], "Si": [[5.46, 10.49, 6.7], [10.6, 9.93, 3.18], [4.97, 6.55, 8.76], [5.58, 7.45, 2.78], [2.43, 3.46, 2.25], [3.03, 7.34, 4.53], [8.25, 10.59, 7.49], [3.0, 8.21, 9.81], [9.07, 8.41, 9.39], [9.81, 4.33, 0.24]]}}, "density": {"method": "The volume that VASP's r²SCAN+rVV10 gave after the learned potential's quench.", "known_error": "It was 4% from the measured density (root mean square) in 45 oxide glasses and dense films.", "g_per_cm3": 5.11}, "thermal_conductivity": {"method": "Calculated by the harmonic theory of Allen and Feldman, in r²SCAN+rVV10 without spin, by our plane-wave PAW DFT code. That relaxed the cell's atoms again at its volume, to 0.003 eV/Å, and found its force constants by perturbation theory, at 500 eV and Γ. They were interpolated to 4×4×4 wavevectors, with the long-ranged forces of the Born charges. A mode's diffusivity sums its couplings to the others by the heat flux, and we gave that sum's delta function a Gaussian's standard deviation of 1.4 meV, which is four spacings of the lower half of the modes. The modes have Bose–Einstein statistics, and the structure is frozen at every temperature. Anharmonicity, the long free paths of sound waves, any electrons' heat and a film's interfaces are left out.", "known_error": "It usually reads low, and it failed its check on films. For about 55 bulk oxide glasses at room temperature, it gave a median 0.8 of the measured value, and 0.65 to 1.1 for eight in ten. About a quarter of those were measured as diffusivities, which we multiplied by our own heat capacities. For 19 oxide and nitride films the median was 0.8 too, but that range was 0.5 to 1.6, and it predicted the changes between one laboratory's films no better than assuming none. In–Zn and In–Ga–Zn oxides read 0.45 to 0.75, and no oxide of Hf or Zr could be checked. Other temperatures are nearly unchecked, and the cold values can be much lower still, as Si₃N₄'s was at 100 K.", "at_300_k_w_per_m_k": 0.811, "along_x_y_and_z_at_300_k_w_per_m_k": [0.84, 0.74, 0.853], "by_temperature_w_per_m_k": {"100 K": 0.359, "150 K": 0.525, "200 K": 0.65, "250 K": 0.742, "300 K": 0.811, "400 K": 0.901, "500 K": 0.954, "600 K": 0.987}}, "dielectric_response": {"method": "Perturbation theory in r²SCAN+rVV10 by our DFT code, on a shifted 2×2×2 mesh, with the ions' part from the harmonic modes at Γ. One soft mode can dominate that part in a cell.", "known_error": "These weren't themselves checked against measurements. In 356 oxide cells both constants were a median 2% above those of a method in VASP, whose static constant erred by about 25% against measured oxides. That one was 1.6 to 1.8 times too high for five of nine films with much La or Zr, and only 0.4 to 0.6 of the four highest measured constants, those of Nb₂O₅, SrTa₂O₆, LaLuO₃ and a bismuth borate.", "electronic_dielectric_constant": 3.25, "static_dielectric_constant": 10.3, "mean_born_charges_e": {"Al": 2.85, "Hf": 4.63, "O": -2.03, "Sc": 3.57, "Si": 3.42}}, "run_times": ["r²SCAN+rVV10 relaxation, perturbation theory with a field and Allen–Feldman sums in our DFT code (98 atoms): 456 s on 16 vCPUs (AMD EPYC)."]}